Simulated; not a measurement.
{"formula": "NaCl", "space_group": "Fm-3m", "property": "the optical frequencies, with the atoms that move in each", "method": {"name": "lattice dynamics at Γ, starting from the crystal as relaxed in SCAN", "program": "VASP 6.6.1", "run_in": "SCAN", "as_run": ["VASP calculated the vibrations at Γ from displacements in SCAN, for the relaxed crystal."], "in_general": "The harmonic frequencies at the zone centre of the primitive cell are calculated in the ground state's own method and magnetic order, for a metal or an insulator. They leave out the longitudinal shift, anharmonicity and the rest of the zone, so they can't show that a crystal is stable. Against 15 or more crystals' measurements, r²SCAN's and HSE06's highest frequency was typically 2 or 3% off, more if soft. Our DFT code gives the force constants, or VASP the forces on displaced atoms, from which our own scripts take them. The scripts impose the crystal's symmetry and the acoustic sum rule, and find the modes."}, "notes": ["VASP calculated the vibrations at Γ from displacements in SCAN, for the relaxed crystal."], "values": {"lowest_optical_vibration_at_Γ_in_cm⁻¹": 179, "highest_vibration_at_Γ_without_the_longitudinal_shift_in_cm⁻¹": 179}, "structure": {"cell": {"a": 5.564}, "sites": [["Na", "4a", 0, 0, 0], ["Cl", "4b", 0.5, 0.5, 0.5]], "relaxed_in": "SCAN", "starting_structure": "a measured one from the Crystallography Open Database"}, "notes_on_the_results": {"notes": ["Optical vibrations at Γ in cm⁻¹: 179 (×3). Its kinetic energy is 61% Na and 39% Cl. In a polar crystal these are the transverse frequencies.", "Each element's frequency in cm⁻¹, if one of its atoms moved in every primitive cell, all in step, with the other atoms held, as a root mean square over sites and directions: Na 140 and Cl 113. That leaves out the forces between an atom and its own copies, the nearest 3.9 Å away, so an atom that moved alone could be far faster. The root mean square of all the frequencies at Γ, with the three acoustic ones as zero, is 127 cm⁻¹."]}, "run_times": {"this_calculation": ["VASP, SCAN forces in one displaced cell for Γ phonons, 4 runs (2 atoms, 6×6×6 k-mesh): 17 to 19 s each on 16 vCPUs, summing to 71 s."]}}